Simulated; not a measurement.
{"formula": "EuMgH4", "space_group": "Cmc2_1", "property": "orbital make-up of the electronic states", "method": {"name": "r²SCAN, with Löwdin's projections of the states", "program": "our DFT code", "known_error": "In our tests on 61 crystals, our DFT code and VASP agreed within 0.05 eV on a centre and 1 point on a share nine times in ten, but another choice of orbitals often changes a share by 10 to 60% of itself, and typically moves a centre by 0.1 eV, or by 0.3 for an early metal's d and 0.7 for a metal's p."}, "notes": ["Our DFT code projects the states on free atoms' orbitals, made orthogonal by Löwdin's method, and our own script averages over energy, so counts and shares are approximate.", "A shell's centre is the mean energy of the middle 80% of its filled states, over all its element's atoms, and its marks are the means around their 10% and 90% points. Its count includes its share of the bonds, so a formally empty shell has one too.", "Energies are from the valence-band top, and states are counted down to −12 eV, or −17 for Eu 5d. A shell may have gaps between its marks, so its centre is a mean and needn't be a level. Weight in a distant band can pull a mark far out, and the centre too.", "The shares of the highest filled and the lowest empty state are means over any states that are degenerate with them. Those within 0.3 eV can differ, since a flatter band nearby can outweigh that state.", "The rest of the states lies in shells that aren't named, such as most elements' outer s, or in no orbital, as between the atoms. Most metals' empty p shells aren't projected on, so their neighbours' counts and shares take in part of that weight.", "The d shell of Eu is wide enough to take in part of the neighbours' states, so its weight in the filled states can be too high.", "These states are calculated without spin–orbit coupling, which would split Eu 4f.", "The remaining notes are on the crystal's structure and ground state.", "r²SCAN can make the volume of a compound of divalent Eu 5% too small.", "r²SCAN puts europium's filled 4f states too high, so the real gap may be much wider than r²SCAN's.", "r²SCAN can choose the wrong magnetic order, or give one to a crystal that really has none."], "caution": "The crystal's structure or ground state is in some doubt; see the notes after the results.", "values": {"filled_shells": {"Eu 5d": {"electrons_per_atom": 1.6, "centre_eV": -4.7, "lower_mark_eV": -6.6, "upper_mark_eV": -2.6}, "Eu 4f": {"electrons_per_atom": 6.9, "centre_eV": -0.32, "lower_mark_eV": -0.4, "upper_mark_eV": -0.2}, "H 1s": {"electrons_per_atom": 1.4, "centre_eV": -4.85, "lower_mark_eV": -7.0, "upper_mark_eV": -3.4}}, "shares_within_0.3_eV_of_the_valence_band_top_percent": {"Eu 4f": 97, "Eu 5d": 1, "H 1s": 1}, "shares_within_0.3_eV_of_the_conduction_band_bottom_percent": {"Eu 5d": 71, "Eu 4f": 15, "H 1s": 5, "the rest": 9}, "shares_of_the_highest_filled_state_percent": {"Eu 4f": 84, "H 1s": 11, "Eu 5d": 3, "the rest": 2}, "shares_of_the_lowest_empty_state_percent": {"Eu 5d": 66, "Eu 4f": 22, "H 1s": 2, "the rest": 9}, "other_spins_edge_below_the_valence_band_top_eV": 2.38, "other_spins_edge_above_the_conduction_band_bottom_eV": 0.34, "top_and_bottom_have_opposite_spins": false}, "structure": {"cell": {"a": 3.863, "b": 13.105, "c": 5.542}, "sites": [["Eu", "4a", 0, 0.1516, 0], ["Mg", "4a", 0, 0.4163, 0.0505], ["H", "4a", 0, 0.068, 0.5965], ["H", "4a", 0, 0.2971, 0.2522], ["H", "4a", 0, 0.3322, 0.7725], ["H", "4a", 0, 0.4555, 0.4028]], "relaxed_in": "r²SCAN", "starting_structure": "a calculated one from the Materials Project"}, "ground_state": {"method": "r²SCAN", "program": "our DFT code", "energy_above_hull_meV_per_atom": 0, "magnetic_order": "ferromagnetic"}, "notes_on_the_results": {"notes": ["The remaining notes are on the crystal's structure and ground state.", "Learned potentials relaxed some other structures of this formula and put them higher, and DFT didn't calculate them, so one may still be lower."]}, "run_times": {"this_property": ["Our DFT code, r²SCAN single point with density of states (12 atoms, 384 k-points, 2,250-point k-mesh for the density of states, spin-polarised): 71 s on 16 vCPUs (AMD EPYC)."]}}